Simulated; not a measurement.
{"formula": "AgUBr5", "space_group": "C2/c", "property": "effective masses", "method": {"name": "r²SCAN+rVV10 without spin–orbit coupling or phonons, as the bare bands' conductivity masses, averaged over each edge's carriers at 300 K", "program": "The DFT code and BoltzTraP2 26.3.1"}, "notes": ["The layers lie in the bc plane.", "A carrier's mass is the harmonic mean over directions.", "The distance to the next band is the least at one k-point, among the states within 0.1 eV of the edge.", "A density-of-states mass is that of one band with both spins which would hold as many carriers.", "The moments are held in their order, which a real crystal may have lost at 300 K. Another order, even of nearly the same energy, can halve or double a heavy mass.", "Values are capped at 50 mₑ. A heavier mass is only rough, and the interpolation's noise can make it far too light.", "In reality an actinide's 5f bands are much changed by spin–orbit coupling and by correlation, which are left out, so the figures for any edge that is made of them are only a rough guide.", "Coordinates of k are in the reciprocal axes of the conventional cell.", "The remaining notes are on the crystal's structure and ground state.", "A partly filled 5f shell has several states in r²SCAN, and a calculation can end in one that is up to 0.1 eV per atom above the lowest, with another gap and another ranking of the magnetic orders.", "The ground state's moments on uranium are the spins alone, without the orbital moments that spin–orbit coupling brings. The real moments on uranium, and their order, may be quite different, or they may vanish.", "r²SCAN puts the filled 5f levels of uranium too high and the empty ones too low, so the real gap may be much wider than r²SCAN's, as it was by 1.5 to 2 eV in our tests of three dioxides.", "With spin–orbit coupling a gap in r²SCAN+rVV10 is usually too narrow, so it needn't be nearer the real one than the gap without.", "r²SCAN+rVV10 can choose the wrong magnetic order, or give one to a crystal that really has none."], "caution": "Some of these results are doubtful; see the notes after them.", "values": {"electron_mass_mₑ": "over 50", "electron_masses_by_direction_mₑ": {"along b": 40, "along [101]": "over 50", "at 15° from [10−1]": "over 50"}, "electron_mass_within_layers_mₑ": "over 50", "electron_density_of_states_mass_mₑ": 19, "effective_density_of_conduction_states_at_300_K_per_cm3": 2.1e+21, "conduction_bottom_at": "zone-boundary point k = (0.5, 0.5, 0)", "distance_to_the_next_conduction_band_of_its_spin_eV": 0.0, "distance_to_the_conduction_bottom_of_the_other_spin_eV": 0.78, "hole_mass_mₑ": 6.1, "hole_masses_by_direction_mₑ": {"at 3° from c": 2.5, "along b": 14, "at 3° from the normal to the bc plane": 33}, "hole_mass_within_layers_mₑ": 4.3, "hole_density_of_states_mass_mₑ": 4.0, "effective_density_of_valence_states_at_300_K_per_cm3": 2e+20, "valence_top_at": "Γ", "distance_to_the_next_valence_band_of_its_spin_eV": 0.01, "distance_to_the_valence_top_of_the_other_spin_eV": 0.73}, "structure": {"cell": {"a": 13.28, "b": 6.806, "c": 10.587, "beta": 109.48}, "sites": [["Ag", "4e", 0, 0.3839, 0.25], ["U", "4a", 0, 0, 0], ["Br", "4e", 0, 0.8145, 0.25], ["Br", "8f", 0.12, 0.3311, 0.4912], ["Br", "8f", 0.1828, 0.1789, 0.1477]], "relaxed_in": "r²SCAN+rVV10", "starting_structure": "a calculated one from the Alexandria database"}, "ground_state": {"method": "r²SCAN+rVV10", "program": "dft", "energy_above_hull_meV_per_atom": 52, "magnetic_order": "ferromagnetic", "kind_of_order_is_decided_in_this_method": false}, "notes_on_the_results": {"notes": ["The conduction band comes within 0.02 eV of its bottom at Γ too.", "Electrons, whose edge lies at the zone-boundary point k = (0.5, 0.5, 0): 40.2 mₑ along b, 55 along [101] and 160 at 15° from [10−1], with a harmonic mean of 61. Within the layers the mass runs from 40.2 mₑ along b to 120 along c, with a harmonic mean of 60, or 44.6 with the heavier counted as 50. Their band comes within 0.02 eV of that edge at Γ, where the gap counts as direct. Their density-of-states mass, that of one band with both spins which would hold as many carriers as all their valleys do, is 19.0 mₑ. At the edge's own wavevector, the next band of its spin lies 0.02 eV higher. Among the states within 0.1 eV of the edge, that vertical distance falls to zero. The other spin's edge lies about 0.78 eV higher.", "HSE06 puts the conduction bottom near k = (0.33, 0.33, 0), so the electrons' masses may differ from these.", "HSE06 puts the valence top near k = (0.33, 0.33, 0), so the holes' masses may differ from these.", "The gap of these bands, 1.12 eV, is well under HSE06's, 3.01, so their edges may be other states than the real ones, or have other shapes.", "The remaining notes are on the crystal's structure and ground state.", "The crystal's relaxation moved far from the starting structure.", "The magnetic order is undecided, since the lowest states are too close to rank with confidence."], "on_the_method": {"known_error": "We have no test on magnets or on bands as narrow as its electrons' and holes', whose masses depend strongly on the functional, and whose real carriers often hop as small polarons."}}, "run_times": {"this_property": ["r²SCAN+rVV10 single point with band energies, 5 runs (14 atoms, 96 k-points, spin-polarised): from 22 s (bands at 1 k-point) to 2.1 min (bands at 251 k-points) on 16 vCPUs, summing to 5.7 min.", "BoltzTraP2, band interpolation and Boltzmann transport (14 atoms, 10 bands, 254 irreducible k-points): 5 s on 4 vCPUs (AMD EPYC).", "Together these used 91 vCPU-minutes."]}}